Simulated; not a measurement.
{"formula": "CaEu2(BO3)2", "space_group": "C2/m", "property": "relaxed structure and formation energy", "method": {"name": "r²SCAN", "program": "dft", "known_error": "On oxides and halides in our tests, it missed measured formation enthalpies by 0.07 eV per atom and volumes by 1% on average. Its competing phases and elements may have used any of our builds. Put on one zero, their energies agreed within 0.13 meV per atom in nine of ten, but about one magnetic run in fifty ended in another state."}, "notes": ["A learned potential took the relaxation's first steps, and DFT finished it. No distortion of lower symmetry was looked for, except any that an order of spins or orbitals brings, so the crystal may be unstable against one.", "The hull is built from a list of measured and predicted phases of these elements, in the same method. Most of those were relaxed by a learned potential and then loosely by DFT, which in a few left the potential's cell as it was.", "A label such as O1 counts that element's sites, in the structure's order.", "Our list of phases has no other structure of this formula, so none was compared.", "r²SCAN can make the volume of a compound of divalent Eu 5% too small.", "r²SCAN can choose the wrong magnetic order, or give one to a crystal that really has none."], "caution": "Some of these results are doubtful; see the notes after them.", "values": {"formation_energy_eV_per_atom": -3.064, "energy_above_hull_meV_per_atom": 18, "cohesive_energy_eV_per_atom": 6.33, "band_gap_eV": 0.2, "gap_is_direct": true, "least_direct_gap_eV": 0.2, "density_g_per_cm3": 5.61, "volume_Å3_per_atom": 12.43, "magnetic_order": "ferromagnetic", "kind_of_order_is_decided_in_this_method": true, "net_moment_μB_per_formula_unit": 14.0, "dimensions_of_bonding": 3, "is_polar": false, "nearest_neighbours_Å": {"B–O": 1.37, "Ca–O": 2.3, "Eu–O": 2.59}, "neighbours": {"Ca": "6 O (4 at 2.30 and 2 at 2.31 Å) [CaO₆ octahedron, angles 78 to 102°]", "Eu": "9 O at 2.59 to 2.83 Å and 1 Eu at 3.34 Å", "B": "3 O (1 at 1.37 and 2 at 1.39 Å)", "O1": "1 B at 1.37 Å, 1 Ca at 2.31 Å and 3 Eu (1 at 2.72 and 2 at 2.83 Å)", "O2": "1 B at 1.39 Å, 1 Ca at 2.30 Å and 3 Eu (2 at 2.59 and 1 at 2.75 Å)"}, "shortest_distances_of_other_pairs_Å": {"Eu–B": 2.99, "Ca–Eu": 3.41}, "lowest_mixture_of_other_formulas": [{"formula": "Eu5O(BO3)3", "space_group": "Cm", "share_of_atoms": 0.588, "formation_energy_eV_per_atom": -3.099, "structure_is_by_analogy": true}, {"formula": "Ca3(BO3)2", "space_group": "R-3c", "share_of_atoms": 0.333, "formation_energy_eV_per_atom": -3.146, "structure_is_from": "the Materials Project"}, {"formula": "Eu12O3(BO3)8", "space_group": "P-62m", "share_of_atoms": 0.064, "formation_energy_eV_per_atom": -3.142, "structure_is_by_analogy": true}, {"formula": "EuB6", "space_group": "Pm-3m", "share_of_atoms": 0.014, "formation_energy_eV_per_atom": -0.55, "structure_is_from": "the Materials Project"}], "energy_above_that_mixture_meV_per_atom": 18}, "structure": {"cell": {"a": 9.27, "b": 5.271, "c": 6.434, "beta": 119.54}, "sites": [["Ca", "2a", 0, 0, 0], ["Eu", "4i", 0.2048, 0, 0.6818], ["B", "4i", 0.4524, 0, 0.2525], ["O", "4i", 0.2831, 0, 0.1489], ["O", "8j", 0.0409, 0.2747, 0.3017]], "relaxed_in": "r²SCAN", "before_relaxation": {"source": "a calculated one, made by putting other elements into a structure from the Materials Project or the Crystallography Open Database and relaxing it with the learned potential PET-OMat", "space_group": "C2/m", "cell": {"a": 9.346, "b": 5.304, "c": 6.501, "beta": 119.67}, "sites": [["Ca", "2a", 0, 0, 0], ["Eu", "4i", 0.2054, 0, 0.6842], ["B", "4i", 0.454, 0, 0.2531], ["O", "4i", 0.2844, 0, 0.1479], ["O", "8j", 0.0425, 0.2745, 0.3027]]}}, "notes_on_the_results": {"notes": ["Through its 6 O, Ca shares faces with 2 Eu, edges with 6 Eu, and corners with 6 B. Through its 9 O, Eu shares faces with 1 Ca and 1 Eu, edges with 3 Ca, 4 Eu and 3 B, and corners with 6 Eu and 3 B. Through its 3 O, B shares edges with 3 Eu, and corners with 3 Ca and 3 Eu.", "The formation energy is relative to fcc Ca, distorted bcc Eu (antiferromagnetic in r²SCAN), α-rhombohedral B and O₂ molecules.", "The relaxed crystal is itself among the listed phases, one built by analogy with a form of Ba₂CaB₂O₆.", "Going by its formulas, the lowest mixture of competing phases holds more trivalent Eu than the crystal does. r²SCAN binds that ion too weakly, and so puts the crystal too low against that mixture.", "The band gap is direct, at Γ. Both edges of the gap belong to the majority spin. The valence bands are as high at the zone-boundary point k = (0, 0, 0.5), to within 0.01 eV. r²SCAN puts europium's filled 4f states too high, so the real gap may be much wider than r²SCAN's. Here k is in the reciprocal axes of the conventional cell."]}, "run_times": {"relaxation_and_ground_state": ["The learned potential PET-OMat, first guess at the structure, which DFT may not use (11 atoms): 12 s on 4 vCPUs (Intel Xeon).", "r²SCAN single point, 8 runs (11 atoms, spin-polarised): from 9 s to 30 s (both of those: 144 k-points, light settings) on 4 vCPUs, summing to 2.0 min.", "r²SCAN single point, 13 runs (spin-polarised): from 6 s (22 atoms, 72 k-points, light settings) to 43 s (44 atoms, 48 k-points, light settings) on 16 vCPUs, summing to 3.5 min.", "r²SCAN relaxation (11 atoms, 144 k-points, spin-polarised, 6 steps): 10 s on 16 vCPUs (AMD EPYC).", "r²SCAN single point with band energies, 2 runs (11 atoms, 288 k-points, spin-polarised): 15 s (bands at 10 k-points) and 25 s (bands at 227 k-points) on 16 vCPUs (Intel Xeon).", "Together these used 79 vCPU-minutes."]}}